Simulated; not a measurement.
{"formula": "ZrCu4Ag", "space_group": "F-43m", "property": "surface energy and work function", "of": {"face": "(1 1 1)", "terminations": ["Ag, with Cu at 0.49 Å beneath it as cut", "3 Cu, with Zr at 1.50 Å beneath it as cut"]}, "method": {"name": "r²SCAN on a slab", "program": "dft", "known_error": "In our r²SCAN tests, work functions were 0.2 eV too low on average and up to 0.7 (37 faces of 16 crystals), and five elements' mean surface energies within 21% of measurement; compounds' are untested."}, "notes": ["The surface stress is rough: in our test on one face of a metal, it went from 0.8 to 1.9 N/m with the mesh and the thickness.", "The cut breaks 28.8 Cu–Ag (2.87 Å), 14.4 Cu–Cu (2.44 Å), 14.4 Zr–Cu (2.88 Å) and 4.8 Zr–Ag (3.00 Å) bonds per nm², for the two new faces together.", "The slab's two sides differ, so its energy and stress are their means, and any pair of numbers is in the order of the terminations.", "The slab is bare and stoichiometric. A learned potential (PET-OMat) chose its cut and starting positions, from which r²SCAN relaxed it, with its middle held. A reconstruction may have been missed, and no other thickness was tried."], "structure": {"cell": {"a": 6.935}, "sites": [["Zr", "4a", 0, 0, 0], ["Cu", "16e", 0.6244, 0.6244, 0.6244], ["Ag", "4c", 0.25, 0.25, 0.25]], "relaxed_in": "r²SCAN", "starting_structure": "a calculated one from the Materials Project", "slab": {"atoms": 24, "thickness_A": 16.0, "surface_cell": {"a": 4.9, "b": 4.9, "gamma": 120.0}}}, "values": {"mean_surface_energy_J_per_m2": 1.76, "work_function_eV": [4.63, 4.88], "mean_tensile_surface_stress_averaged_over_directions_N_per_m": 1.3, "outer_atoms_move_out_from_slab_middle_A": [{"Ag": -0.2}, {"Cu": -0.03}]}, "ground_state": {"method": "r²SCAN", "program": "dft", "energy_above_hull_meV_per_atom": 0, "magnetic_order": "none"}, "notes_on_the_results": {"notes": ["Another cut of this face gives 1.83 J/m², as the mean of its two sides."]}, "run_times": {"this_property": ["The learned potential PET-OMat, first guess at the structure, which DFT may not use (6 atoms): 7 s on 4 vCPUs (Intel Xeon).", "The learned potential PET-OMat, screening and relaxations of candidate slabs, 3 runs (at most 112 atoms): from 35 s (1 face) to 2.0 min (7 faces) on 16 vCPUs, summing to 3.5 min.", "r²SCAN relaxation in a fixed cell (24 atoms, 64 k-points, cell with vacuum, 5 steps): 4 s on one H100 GPU.", "r²SCAN relaxation in a fixed cell, 5 runs (cell with vacuum): from 19 s (24 atoms, 64 k-points, 4 steps) to 2.3 min (60 atoms, 36 k-points, 5 steps) on 16 vCPUs (AMD EPYC), summing to 5.8 min.", "r²SCAN single point, 4 runs (cell with vacuum): from 20 s (24 atoms, 144 k-points) to 77 s (30 atoms, 96 k-points) on 16 vCPUs (AMD EPYC), summing to 3.9 min.", "r²SCAN single point, 5 runs: from 50 s (24 atoms, 144 k-points, cell with vacuum) to 4.5 min (6 atoms, 2,592 k-points) on 4 vCPUs, summing to 11 min.", "r²SCAN single point (60 atoms, 64 k-points, cell with vacuum): 7 s on one H100 GPU.", "Together these used 4.3 vCPU-hours and 11 s of an H100.", "These runs were for 6 cuts of its faces together."]}}